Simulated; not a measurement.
{"formula": "Rb3TbEr2S6", "space_group": "C2/m", "property": "orbital make-up of the electronic states", "method": {"name": "r²SCAN+rVV10, with Löwdin's projections of the states", "program": "our DFT code", "known_error": "In our tests on 61 crystals, our DFT code and VASP agreed within 0.05 eV on a centre and 1 point on a share nine times in ten, but another choice of orbitals often changes a share by 10 to 60% of itself, and typically moves a centre by 0.1 eV, or by 0.3 for an early metal's d and 0.7 for a metal's p."}, "notes": ["Our DFT code projects the states on free atoms' orbitals, made orthogonal by Löwdin's method, and our own script averages over energy, so counts and shares are approximate.", "A shell's centre is the mean energy of the middle 80% of its filled states, over all its element's atoms, and its marks are the means around their 10% and 90% points. Its count includes its share of the bonds, so a formally empty shell has one too.", "Energies are from the valence-band top, and states are counted down to −17 eV. A shell may have gaps between its marks, so its centre is a mean and needn't be a level. Weight in a distant band can pull a mark far out, and the centre too.", "The shares of the highest filled and the lowest empty state are means over any states that are degenerate with them. Those within 0.3 eV can differ, since a flatter band nearby can outweigh that state.", "The rest of the states lies in shells that aren't named, such as most elements' outer s, or in no orbital, as between the atoms. Most metals' empty p shells aren't projected on, so their neighbours' counts and shares take in part of that weight.", "The d shells of Tb and Er are wide enough to take in part of the neighbours' states, so their weight in the filled states can be too high.", "These states are calculated without spin–orbit coupling, which would split Rb 4p.", "The remaining notes are on the crystal's structure and ground state.", "Tb and Er are calculated as trivalent, with their 4f electrons held in the core, so those moments and levels are left out. Their PAW files are pslibrary's, regenerated with an added f projector that was set by agreement with VASP.", "The gap in r²SCAN+rVV10 is usually too narrow, but the 4f levels that are left out, above all Pr's and Tb's, can really lie inside a wide gap, and make the real one narrower still."], "structure": {"cell": {"a": 6.959, "b": 12.052, "c": 7.953, "beta": 106.96}, "sites": [["Rb", "2a", 0, 0, 0], ["Rb", "4g", 0, 0.3341, 0], ["Tb", "2d", 0, 0.5, 0.5], ["Er", "4h", 0, 0.1667, 0.5], ["S", "4i", 0.2274, 0, 0.6927], ["S", "8j", 0.2328, 0.3316, 0.693]], "relaxed_in": "r²SCAN+rVV10", "starting_structure": "a calculated one from the Alexandria database"}, "values": {"filled_shells": {"Rb 4p": {"electrons_per_atom": 6.0, "centre_eV": -10.18, "lower_mark_eV": -10.9, "upper_mark_eV": -9.9}, "Tb 5d": {"electrons_per_atom": 1.8, "centre_eV": null, "lower_mark_eV": null, "upper_mark_eV": -1.1}, "Er 5d": {"electrons_per_atom": 1.8, "centre_eV": null, "lower_mark_eV": null, "upper_mark_eV": -1.1}, "S 3p": {"electrons_per_atom": 4.9, "centre_eV": -1.47, "lower_mark_eV": -2.6, "upper_mark_eV": -0.5}}, "shares_within_0.3_eV_of_the_valence_band_top_percent": {"S 3p": 95, "Er 5d": 1, "Tb 5d": 1, "the rest": 2}, "shares_within_0.3_eV_of_the_conduction_band_bottom_percent": {"Er 5d": 43, "Tb 5d": 26, "S 3p": 8, "the rest": 23}, "shares_of_the_highest_filled_state_percent": {"S 3p": 99, "the rest": 1}, "shares_of_the_lowest_empty_state_percent": {"Er 5d": 44, "Tb 5d": 26, "S 3p": 6, "the rest": 24}}, "ground_state": {"method": "r²SCAN+rVV10", "program": "our DFT code", "energy_above_hull_meV_per_atom": 1, "magnetic_order_without_4f_moments": "none"}, "notes_on_the_results": {"notes": ["Part of Tb 5d lies far down, among the s bands, which pull its lower mark down to −11.2 eV, and can pull its centre too, which comes out at −2.90 eV, so neither is given as a value.", "Part of Er 5d lies far down, among the s bands, which pull its lower mark down to −11.3 eV, and can pull its centre too, which comes out at −2.99 eV, so neither is given as a value.", "The highest energy at which Rb 4p holds most of the states is −9.62 eV, and the next band begins 6.35 eV above that."]}, "run_times": {"this_property": ["Our DFT code, r²SCAN+rVV10 single point with density of states (12 atoms, 100 k-points, 800-point k-mesh for the density of states): 46 s on 16 vCPUs (Intel Xeon)."]}}